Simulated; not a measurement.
{"formula": "HfTi2AgN", "space_group": "P4/mmm", "property": "Bader charges", "method": {"name": "r²SCAN, with Bader's analysis of the density", "program": "our DFT code", "known_error": "In our tests on over 100 crystals, our DFT code's and VASP's mean charges of an element differed by 0.01 e in the median, and by about 0.3 e at most, in perchlorates, where our DFT code's match a calculation with all the electrons."}, "notes": ["A Bader charge is not an oxidation state: in a salt it's usually smaller, and in an alloy it also counts how the atoms share the space.", "Our own script averages the atoms' charges, and gives any maximum of the density on a bond between two like atoms of a non-metal or metalloid to those atoms.", "Electrons between the atoms, as in an electride, count as an atom's unless the density has a maximum there.", "The values leave out spin–orbit coupling."], "caution": "The crystal's structure or ground state is in some doubt; see the notes after the results.", "values": {"mean_charges_e": {"Hf": 1.53, "Ti": 1.25, "Ag": -1.94, "N": -2.1}, "mean_basin_volumes_Å3": {"Hf": 14.4, "Ti": 11.5, "Ag": 26.3, "N": 11.9}}, "structure": {"cell": {"a": 4.138, "c": 4.422}, "sites": [["Hf", "1a", 0, 0, 0], ["Ti", "2e", 0, 0.5, 0.5], ["Ag", "1c", 0.5, 0.5, 0], ["N", "1b", 0, 0, 0.5]], "relaxed_in": "r²SCAN", "starting_structure": "a calculated one from the Alexandria database"}, "ground_state": {"method": "r²SCAN", "program": "our DFT code", "energy_above_hull_meV_per_atom": 77, "magnetic_order": "antiferromagnetic"}, "notes_on_the_results": {"notes": ["The remaining notes are on the crystal's structure and ground state.", "DFT often gives a metal weak moments that the real one lacks, so this one's may not be real."]}, "run_times": {"this_property": ["Our DFT code, r²SCAN single point with Bader charges (10 atoms, 576 k-points, spin-polarised): 36 s on 4 vCPUs (AMD EPYC)."]}}